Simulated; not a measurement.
{"film": "amorphous In–Ga–Zn oxide (In:Ga:Zn = 2:1:3)", "defect": "an added H₂ molecule", "series": "H₂ molecules in amorphous In–Ga–Zn oxide (In:Ga:Zn = 2:1:3), from site to site", "method": "Plane-wave PAW DFT in our DFT code, at the one k-point (¼, ¼, ¼) and at the film's own fixed lattice. r²SCAN found the structures, with the middle of a smooth cutoff at 330 eV in the searches and then at 540 eV. HSE06, DD-PBE0 and HISS are single points at those structures, at 510 eV. DD-PBE0 has 1/ε∞ = 0.26 of exact exchange, by the film's calculated ε∞, and HISS is a double range-separated hybrid. An even number of electrons was relaxed without spin, and then tested for a lower magnetic state in r²SCAN, but in the hybrids only at saddles with a narrow gap. \"HSE06, relaxed\" is no single point, but has each structure converged again in HSE06. At each charge DFT relaxed starting structures about the site, and for a full shell that stayed there a learned potential proposed more. The lowest form at the site was taken, which needn't be the lowest in the cell. Where hops were searched, it then settled, step by step, into any lower minimum that it reaches with its electrons kept, either over less than 0.2 eV or, if that minimum is no hop away, by a way no higher than its lowest hop. Values are for the settled form unless they say otherwise. Only intact H₂ was searched, and a split pair may lie lower. Its turning is treated as a harmonic vibration, which is crude in a wide void. A formation energy has the Fermi level at the conduction edge, counts O from ½O₂ and H from ½H₂ at rest, and has Kumagai and Oba's correction for a charge's images. A level (q/q′) is the Fermi level at which those charges tie. Levels are counted from the same method's conduction edge in the perfect cell, with its atoms at rest, so a negative one is in the gap and a positive one in the band. That edge is at Γ, from a 2×2×2 mesh. Electrons that spread over more than a quarter of the atoms are the band's, and give no value. Atoms' shares and charges, lengths and harmonic wavenumbers are r²SCAN's. A free energy adds the ideal gas and three modes for each atom that comes or goes, and no other change in the film's vibrations or edges. To see whether the glass itself had relaxed, each full shell's form was undone, with any missing O put back in the best of up to 25 holes. A form one hop away wasn't, and may include such a gain. It's the end of one of the lowest few hops, and others may end lower. In, Ga and Zn count as bonded to O within 2.65, 2.35 and 2.5 Å, and to H within 2.45, 2.2 and 2.25. A bond to O is broken or made if it passes that by 0.15 Å on both sides. Coordinates are in Å from the O, the vacant site, the H or the middle of two H.", "film's_making": "The film is modelled by 7 cubic, periodic and stoichiometric cells of 162 atoms, with no surface and no hydrogen of their own. A learned potential cooled each from a melt, at 10 K/ps from 1,900 to 700 K, at no pressure. 3 more of this film's cells were dropped for beginning to crystallise. r²SCAN relaxed the cells to zero pressure, though a cube keeps a shear stress of about 1 GPa, and aged them: it put a vacancy (neutral, and +2) or a proton at each O, or a hydride beside each metal atom, relaxed, undid that and relaxed again, and kept any form that was over 0.04 eV lower with no O–O or metal–metal bond. A wider search can still find lower ones. A sputtered or ALD film isn't made so, and its structure may differ.", "known_errors": "At 34 sites r²SCAN's search was repeated with twice the effort and another seed. Of their 60 forms, 49 kept their energy within 0.05 eV. Seven came out lower, by up to 0.4 eV (about 30% of r²SCAN's gap), and four higher, by up to 0.75. Forms in five compositions were relaxed again in cells eight times as large, in r²SCAN at the lower cutoff and with no new search. Some bare vacancies then gave their electrons to the band, and fell by 0.4 to 1.5 eV (30% of r²SCAN's gap or more), so the small cell can hold forms that a film wouldn't. They were all three neutral ones whose filled level lay within 0.3 eV of the conduction edge, three of 13 from there to 0.7, and seven of nine at +1 within 0.6, but none of 13 deeper forms. With electrons kept at the defect, 39 levels moved by 0.05 eV (root mean square; 4% of that gap), and 81 formation energies by 0.06, but 20 others, in which more than five atoms move over 0.5 Å, by 0.18 (15%). At the same structures, 16 r²SCAN levels differed in VASP by 0.04 eV, and 40 formation energies by 0.07 (root mean squares; 3 and 5% of the gap). From each method's conduction edge, 29 levels lay on average 0.57 eV higher in r²SCAN than in the RPA with G₀W₀'s edge, and 0.40 higher in HSE06 (19 and 14% of G₀W₀'s gap). DD-PBE0's and HISS's differed from the RPA's by 2 and 5% of it (root mean squares), though their gaps are 17% wider.", "lab_check": "We found no measured energy of H₂ in such a film, so that is unchecked. In crystalline ZnO, r²SCAN's harmonic H–H stretch was 1.4% under the one that measured lines imply.", "cell": {"atoms": "In24 Ga12 Zn36 O90", "side_Å": 12.56, "film's_density_g/cm³": 6.06}, "site": "cell 6, site 131, an O that was chosen beside its cell's widest void", "cell's_gap_eV": {"r²SCAN": 1.0, "HSE06": 2.11, "DD-PBE0": 2.89, "HISS": 3.0, "HSE06, relaxed": 2.18}, "charges": [{"charge": "0", "starting_structures": "33, of which 6 went to another place or bonding", "hydrogen_is": "H₂", "hydrogen": [{"nearest_O_Å": 1.877, "other_H_Å": 0.749, "Bader_charge_e": 0.13}, {"nearest_O_Å": 2.384, "its_metals": "Zn at 2.20 Å (4 O)", "other_H_Å": 0.749, "Bader_charge_e": -0.16}], "from_the_chosen_site_Å": 2.53, "film's_change": {"furthest_move": "Zn by 0.42 Å", "bonds_broken": "1 Zn–O"}, "atoms_within_3.5_Å_xyz": "H -0.02 0.13 -0.35; H 0.02 -0.13 0.35; O -0.63 0.49 -2.09; Zn 0.88 -2.15 0.39; O 0.75 2.06 1.28; O -2.22 1.18 0.50; O 1.97 -0.95 1.46; Ga 1.21 0.55 2.27; O -1.08 -2.32 0.81; O 0.56 -2.19 -1.54; O 2.39 0.73 -1.48; In -2.17 -0.70 1.83; Ga -2.49 0.65 -1.43; Ga 0.35 -0.87 -2.81; O -0.46 0.04 2.99; Zn -1.39 -2.51 -1.13; Zn -1.12 2.71 1.13; Zn 3.23 -0.39 -0.20; O -2.71 -1.19 -1.42; In 1.88 2.64 -0.60", "H's_wavenumbers_cm⁻¹": [4192, 691, 630, 564, 547, 410], "formation_energy_eV": {"r²SCAN": 0.52, "HSE06": 0.62, "DD-PBE0": 0.61, "HISS": 0.53, "HSE06, relaxed": 0.63}, "to_add_for_a_free_energy_eV": {"for its H, against 0.05 bar of H₂": {"100 °C": 0.65, "250 °C": 0.88, "400 °C": 1.1}}}], "note_on_the_runs": "A run of rough relaxations has up to four, with the time of all and the steps of the longest.", "run_times": ["rough r²SCAN relaxations of a search, in our DFT code, 11 runs (162 to 164 atoms): 30 to 378 s each on 8 vCPUs (AMD EPYC).", "relaxations with a learned potential, and not DFT (164 atoms): 8 s on one shared H100.", "r²SCAN relaxation and single point, in our DFT code, 3 runs (162 to 164 atoms): 141 to 177 s each on 8 vCPUs (AMD EPYC).", "single points in HSE06, DD-PBE0, HISS, with the search for lower states, in our DFT code, 2 runs (162 to 164 atoms): 43 to 44 s each on one H200.", "HSE06 relaxation and single point, in our DFT code, 2 runs (162 to 164 atoms): 19 to 21 s each on one H200.", "r²SCAN force constants by finite differences, in our DFT code (164 atoms): 360 s on 8 vCPUs (AMD EPYC).", "the molecule H₂ in each method, in our DFT code (2 atoms): 46 s on one H200.", "single points in r²SCAN, HSE06, DD-PBE0, HISS, with the search for lower states, in our DFT code (162 atoms): 98 s on one H200.", "single points in HSE06, with the search for lower states, in our DFT code (162 atoms): 36 s on one H200."]}